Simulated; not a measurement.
{"material": "amorphous Si₈₄Zn₁₆ oxide", "family": "silicate glasses and oxynitrides", "design": {"base": "Si", "second": "Zn", "second_percent": 16, "third": null, "third_percent": 0, "fourth": null, "fourth_percent": 0, "nitrogen": 0}, "nominal_atomic_percent": {"O": 64.79, "Si": 29.58, "Zn": 5.63}, "method": "One cell of this glass, which learned potentials quenched from the melt and DFT then relaxed. One cell's values scatter about the glass's. Springs kept the hot anions from pairing. So fast a quench leaves more disorder than a real glass has, and the composition may really crystallise or unmix. VASP then calculated the cells in r²SCAN+rVV10 at one k-point, without spin. A cell counts as relaxed if no force is over 0.15 eV/Å. A learned potential proposes how the ions follow a strain or a field, and directions in which it slides are pinned. That can leave one cell's modulus a fifth too high. The moduli are Voigt's averages, an upper bound. Neighbours are counted within 1.32 times the cation's usual distance to its three nearest anions, and their means are over the cations. The mean bond length averages each kind of bond's median. The formation energy is from the elements' crystals and molecules, whose runs had their own cutoff and k-meshes, with no correction. The electrons' responses are plain r²SCAN's. The spectrum is of independent electrons on a finer mesh, with the empty bands raised by HSE06's shift. Tauc's line is fitted where α is 30,000 to 200,000 per cm, and no gap is given where it ends well below the cells' lowest transitions. The index is at 633 nm, from ε∞ in a finite field, with that spectrum's dispersion.", "check_against_measurements": {"summary": "Against measurements on dense films and bulk glasses of oxides and oxynitrides, this method's mean error, and its root-mean-square error in a change, were: density 1% low and 5% (45 cases); Young's modulus 18% low and 21% (29 cases); index 1% high and 3% (34 cases); dielectric constant κ 3% low and 37% (76 cases); Tauc gap 13% low and 23% (31 cases, and 1 with no value). Over amorphous materials of all sorts, they were 1% high and 2% for 50 bond lengths, and 1% high and 13% for 53 coordination numbers. No formation energy or thermal conductivity was compared.", "properties": {"density": {"bar": "met", "least_change_taken_as_resolved": "12%"}, "Young's modulus": {"bar": "missed, with an error in a change of 21% (23% among films), against a bar of 11% and 64% for predicting no change", "least_change_taken_as_resolved": "26%"}, "refractive index": {"bar": "missed, with an error in a change of 4.1% among films, against a bar of 3.5% and 19% for predicting no change", "least_change_taken_as_resolved": "7%"}, "dielectric constant κ": {"bar": "missed, with an error in a change of 37% (45% among films), against a bar of 15% and 90% for predicting no change", "least_change_taken_as_resolved": "57%"}, "Tauc gap": {"bar": "missed, with an error in a change of 23%, against a bar of 9% and 39% for predicting no change", "least_change_taken_as_resolved": "26%"}, "mean bond length": {"bar": "missed, with an error in a change of 2.7% among films, against a bar of 2% and 22% for predicting no change", "least_change_taken_as_resolved": "4%"}, "mean coordination number": {"bar": "missed, with an error in a change of 13% (15% among films), against a bar of 10% and 69% for predicting no change", "least_change_taken_as_resolved": "17%"}}}, "atoms_in_the_cell": {"O": 66, "Si": 30, "Zn": 6}, "density_g_per_cm3": 2.591, "youngs_modulus_gpa": 68.429, "mean_coordination": 3.944, "mean_bond_length_angstrom": 1.672, "formation_energy_ev_per_atom": -2.767, "static_dielectric_constant": 4.572, "refractive_index": 1.516, "tauc_gap_ev": 5.897, "bulk_modulus_gpa": 35.413, "shear_modulus_gpa": 29.046, "electronic_dielectric_constant": 2.271, "hse06_gap_between_levels_at_gamma_ev": 5.588, "failures": [], "structure_from_the_learned_potential": {"cubic_cell_side_angstrom": 11.516, "positions_angstrom": {"O": [[4.418, 6.382, 8.859], [0.847, 3.649, 10.54], [0.529, 8.589, 2.825], [8.194, 11.357, 2.997], [6.599, 11.163, 8.982], [4.269, 1.986, 1.767], [10.352, 10.175, 5.138], [1.322, 1.156, 0.317], [7.575, 3.907, 5.472], [10.129, 11.05, 0.354], [5.774, 4.179, 10.396], [1.777, 10.123, 7.358], [1.464, 10.017, 0.866], [1.713, 5.94, 9.374], [9.898, 5.788, 6.647], [5.89, 10.216, 6.56], [10.673, 8.563, 11.236], [8.304, 1.347, 5.532], [8.113, 9.242, 11.395], [7.318, 6.348, 6.43], [2.39, 7.553, 7.443], [6.954, 8.064, 1.836], [9.326, 3.054, 3.718], [10.018, 7.695, 4.254], [0.667, 4.621, 5.84], [3.028, 8.471, 2.478], [9.989, 3.192, 6.3], [8.12, 4.213, 1.574], [5.782, 8.678, 8.65], [1.903, 10.892, 9.926], [5.137, 4.911, 5.593], [9.358, 1.904, 1.332], [10.328, 1.601, 10.322], [6.525, 4.384, 7.833], [9.061, 8.272, 6.611], [4.708, 2.644, 8.396], [3.047, 2.339, 10.381], [2.273, 3.659, 8.266], [5.935, 0.006, 4.317], [4.0, 4.277, 3.159], [4.736, 9.111, 4.365], [0.12, 8.262, 6.374], [2.284, 2.4, 3.613], [5.501, 1.159, 10.947], [7.986, 0.575, 11.04], [2.528, 1.095, 8.054], [3.596, 11.298, 0.448], [7.235, 9.148, 4.49], [3.695, 6.648, 4.26], [5.898, 11.502, 1.745], [9.619, 9.129, 2.035], [3.339, 8.183, 9.888], [2.281, 3.492, 1.2], [4.108, 10.641, 8.464], [8.758, 6.821, 8.768], [8.12, 6.634, 11.324], [7.132, 2.224, 9.187], [6.101, 5.847, 3.367], [11.243, 4.312, 8.334], [5.788, 7.707, 11.021], [10.669, 6.112, 10.642], [2.32, 8.757, 5.101], [8.7, 4.495, 10.037], [1.293, 7.388, 0.6], [10.548, 6.762, 1.71], [7.046, 2.145, 2.805]], "Si": [[2.553, 11.03, 8.451], [8.763, 2.835, 5.251], [9.084, 6.038, 10.146], [9.48, 0.987, 0.001], [2.05, 11.233, 11.503], [4.937, 7.747, 9.659], [6.017, 3.425, 9.015], [4.749, 5.399, 4.065], [10.269, 8.671, 5.599], [2.861, 6.961, 8.859], [5.932, 10.029, 4.967], [3.421, 8.226, 4.05], [10.559, 7.989, 2.78], [8.474, 2.867, 2.327], [11.231, 7.125, 0.257], [1.652, 8.624, 1.648], [10.848, 4.497, 6.694], [5.615, 10.208, 8.143], [7.208, 7.909, 0.261], [8.724, 6.791, 7.142], [3.228, 3.026, 2.467], [3.18, 2.402, 8.761], [6.802, 0.873, 10.018], [1.65, 8.703, 6.567], [6.598, 4.86, 6.311], [9.625, 9.554, 0.416], [1.166, 4.435, 9.141], [1.831, 2.65, 11.413], [4.804, 0.767, 0.833], [6.747, 0.581, 3.015]], "Zn": [[6.803, 7.427, 3.819], [7.127, 4.337, 0.078], [1.457, 3.468, 4.755], [9.107, 11.42, 4.786], [9.938, 3.203, 9.629], [7.75, 9.6, 2.582]]}}, "structure_relaxed_by_dft": {"cubic_cell_side_angstrom": 11.365, "positions_angstrom": {"O": [[4.391, 6.289, 8.857], [0.789, 3.74, 10.478], [0.674, 8.306, 2.836], [8.146, 11.21, 2.933], [6.645, 11.022, 8.811], [4.299, 2.028, 1.675], [10.323, 10.084, 5.05], [1.174, 1.197, 0.33], [7.223, 3.748, 5.454], [10.049, 11.011, 0.172], [5.767, 4.097, 10.427], [1.762, 10.045, 7.253], [1.346, 9.908, 0.885], [1.649, 5.994, 9.256], [9.729, 5.684, 6.286], [5.778, 10.045, 6.466], [10.584, 8.479, 10.943], [8.055, 1.186, 5.654], [8.051, 9.147, 11.282], [7.196, 6.318, 6.192], [2.521, 7.521, 7.301], [7.13, 7.811, 1.915], [9.187, 2.897, 3.917], [9.869, 7.621, 4.137], [0.392, 4.092, 5.603], [3.125, 8.445, 2.348], [9.471, 3.119, 6.674], [8.138, 4.241, 1.755], [5.773, 8.562, 8.617], [1.813, 10.807, 9.789], [4.894, 4.948, 5.669], [9.369, 1.938, 1.376], [10.073, 1.79, 10.028], [6.471, 4.52, 7.837], [9.028, 8.196, 6.529], [4.614, 2.787, 8.31], [2.947, 2.351, 10.276], [2.143, 3.704, 8.186], [5.843, 11.293, 4.174], [3.801, 4.1, 3.321], [4.869, 8.773, 4.256], [0.236, 8.095, 6.186], [2.282, 2.008, 3.493], [5.348, 1.114, 10.651], [7.846, 0.766, 10.973], [2.524, 1.153, 7.913], [3.467, 11.189, 0.469], [7.303, 9.022, 4.505], [3.434, 6.541, 4.164], [5.854, 11.341, 1.6], [9.722, 9.123, 1.949], [3.32, 8.153, 9.804], [2.199, 3.463, 1.27], [4.094, 10.551, 8.423], [8.661, 6.589, 8.535], [8.053, 6.505, 11.095], [7.047, 2.239, 8.949], [5.885, 5.738, 3.396], [11.034, 4.46, 8.184], [5.731, 7.643, 11.027], [10.577, 6.009, 10.396], [2.433, 8.844, 4.992], [8.584, 4.312, 9.92], [1.345, 7.292, 0.51], [10.42, 6.684, 1.579], [6.989, 2.106, 2.773]], "Si": [[2.533, 10.948, 8.349], [8.441, 2.694, 5.381], [9.004, 5.84, 9.928], [9.406, 1.137, 11.311], [1.92, 11.135, 0.005], [4.908, 7.664, 9.647], [5.924, 3.504, 8.966], [4.526, 5.318, 4.097], [10.215, 8.569, 5.482], [2.857, 6.932, 8.763], [5.931, 9.834, 4.888], [3.417, 8.135, 3.931], [10.506, 7.863, 2.69], [8.45, 2.833, 2.417], [11.134, 7.041, 0.136], [1.703, 8.501, 1.584], [10.581, 4.36, 6.618], [5.579, 10.068, 8.058], [7.215, 7.773, 0.313], [8.627, 6.692, 6.926], [3.167, 2.887, 2.462], [3.086, 2.479, 8.661], [6.728, 0.89, 9.848], [1.729, 8.645, 6.431], [6.392, 4.862, 6.27], [9.601, 9.506, 0.323], [1.034, 4.499, 9.067], [1.72, 2.691, 11.297], [4.727, 0.772, 0.744], [6.675, 0.533, 2.895]], "Zn": [[6.784, 7.24, 3.862], [7.204, 4.324, 0.193], [1.293, 2.972, 4.597], [8.963, 11.235, 4.76], [9.11, 2.831, 8.817], [7.871, 9.397, 2.63]]}}, "run_times": ["melt and quench on the learned potential PET-MAD-S 1.6 (with VASP's single points, to correct its pressure), 4 runs (100 to 102 atoms): 5,287 to 7,011 s each on 4 vCPUs (AMD EPYC).", "r²SCAN+rVV10 relaxation in VASP, 6 runs (99 to 102 atoms): 599 to 2,643 s each on 16 vCPUs (AMD EPYC, Intel Xeon).", "r²SCAN response to a field in VASP, 4 runs (99 to 102 atoms): 860 to 1,718 s each on 16 vCPUs (AMD EPYC, Intel Xeon).", "r²SCAN response to a field in VASP (again, by damped steps, as the Born charges had missed their sum rule), 2 runs (100 to 102 atoms): 1,259 to 1,748 s each on 16 vCPUs (Intel Xeon).", "r²SCAN+rVV10 force constants in VASP, 4 runs (99 to 102 atoms): 790 to 2,014 s each on 16 vCPUs (AMD EPYC, Intel Xeon).", "r²SCAN+rVV10 elastic constants in VASP, 6 runs (99 to 102 atoms): 1,407 to 2,303 s each on 16 vCPUs (AMD EPYC, Intel Xeon).", "HSE06 levels in VASP, 4 runs (99 to 102 atoms): 138 to 295 s each on 16 vCPUs (AMD EPYC, Intel Xeon).", "r²SCAN optical spectrum in VASP, 4 runs (99 to 102 atoms): 391 to 714 s each on 16 vCPUs (AMD EPYC, Intel Xeon).", "melt and quench on the learned potential PET-MAD-S 1.6, 2 runs (99 atoms): 6,612 to 10,519 s each on 4 vCPUs (AMD EPYC)."]}